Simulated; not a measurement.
{"material": "amorphous SiO₂/largely crystalline HfO₂ with an oxide layer of 75% Lu and 25% Ge", "family": "dipole layers between amorphous silica and largely crystalline hafnia", "design": {"dopant": "Ge", "codopant": "Lu", "share": 75}, "added_cations_1e14_per_cm2": {"Ge": 1.81, "Lu": 5.44}, "method": "Learned potentials made this structure. NEP89 quenched the two films, and PET-MAD relaxed them, and then, with every mass set to 25 u, melted the middle of the stack at 5000 K, held it at 3200 K for 4.5 ps, cooled it to 1400 K in 9 ps and then to 100 K, and relaxed it. r²SCAN at 500 eV (PAW, Γ point, dipole correction) then relaxed it for up to 12 steps, towards 0.12 eV/Å. Atoms tagged 0 stayed where the potentials put them, and those tagged 2 moved as one body. The undoped stacks' and crystalline oxides' values were calculated beforehand in the DFT code, with the same PAW files. A threshold shift is the vacuum step of a blank, which is the same stack with a layer of HfO₂, less this stack's.", "check_against_measurements": "This method missed its check: for six elements, differences between mean shifts were 0.32 V off, where 0.25 was allowed and predicting no change gives 0.44. That supports a large change's direction, and not its size. The other quantities are unchecked. No measured shift was compared for Ge. No measured shift was compared for Lu.", "limits": "There is no silicon channel, gate metal or fixed charge, and the layer was put at the interface by hand. The potentials have no explicit long-range electrostatics. PET-MAD's energies favour large dipoles more than r²SCAN's do, so it probably exaggerates differences between layers. The slab's free faces can set its gap. The melt's height is fixed by an assumed volume for each oxide, which the added thickness mostly repeats.", "note": "This is one small glass. Its step scatters from glass to glass by 0.6 to 1.2 V, depending on the layer, so only the mean of many is a prediction. A state's shares are as the DFT code divides it among the atoms, and another division would give other shares.", "zero_of_the_shifts": "The blank only adds HfO₂ to HfO₂, which should shift nothing, yet its vacuum step lies 0.26 ± 0.05 V from that of the stack with no layer, for an unknown cause. So the zero of these shifts is unsure by about that much, and those from the blank were mostly more negative than the measured ones. This layer's mean shift is negative from the blank and positive from the stack with no layer, so the calculation doesn't show which way it moves a threshold.", "threshold_shift_of_all_cells_V": {"mean": -0.256, "standard_error": 0.082, "cells": 127, "mean_from_the_stack_with_no_layer": 0.015}, "r2SCAN": {"vacuum_step_hafnia_less_silica_eV": -1.087, "slab_gap_eV": 4.407, "highest_filled_state_shares": {"O": 0.95, "Si": 0.0, "Hf": 0.04, "Ge": 0.0, "Lu": 0.01}, "lowest_empty_state_shares": {"O": 0.57, "Si": 0.07, "Hf": 0.15, "Ge": 0.15, "Lu": 0.05}, "threshold_shift_V": -0.458, "largest_force_left_eV_per_angstrom": 0.111, "dopants": {"Ge": {"effective_coordination_number": 3.92, "oxygen_bond_angstrom": 1.758, "share_of_its_oxygens_on_Si": 0.62, "share_of_its_oxygens_on_Hf": 0.12}, "Lu": {"effective_coordination_number": 5.64, "oxygen_bond_angstrom": 2.214, "share_of_its_oxygens_on_Si": 0.44, "share_of_its_oxygens_on_Hf": 0.63}}, "Si_O_Si_bridges": 40, "oxygens_on_one_Si": 16, "O_O_bonds": 0}, "structure_from_the_learned_potentials": {"cell_angstrom": [10.5, 10.5, 29.0], "elements": "O Si Si Si O O O Si O O O O O O O Si O O Si Si O O Si O O Si O O Si O Si O Si O Si O O O Si O O O O O Si Si O O O Si O O O O Si O O Si O O O O O Si O Si O Si Si Si O O O O O Hf O Hf O O Hf Hf Hf Hf Hf O O O Hf O O O O Hf O Hf O O O O O O O O O O O O O Hf O Hf Hf O Hf Hf O O O O Hf Hf O O O Hf O O Hf O Hf Hf Hf O O O Hf O O O O Hf O O O O O O O Ge Ge Lu Lu Lu O O O Lu Lu Lu O O O O O", "tags": "111010100110101011000100100011101000011111101111011010101000010100111010111121111111212121222221221212221222122122211111211122211122221122122121111111111111111111111", "positions_angstrom": [[9.338, 3.547, 12.299], [7.093, 8.135, 10.21], [6.132, 1.364, 16.7], [6.634, 8.382, 7.433], [1.866, 3.189, 16.265], [3.826, 2.789, 8.748], [6.876, 9.024, 11.535], [9.465, 2.589, 8.2], [0.504, 2.255, 7.737], [10.378, 9.265, 10.339], [10.297, 0.766, 12.238], [0.215, 10.23, 7.694], [6.127, 6.837, 10.389], [9.564, 5.928, 6.013], [7.936, 7.07, 13.282], [0.152, 10.073, 6.059], [10.008, 4.856, 10.203], [3.242, 2.836, 11.53], [8.408, 1.641, 5.764], [4.251, 2.934, 7.208], [5.741, 6.997, 7.435], [0.665, 7.767, 13.394], [5.97, 5.375, 7.356], [7.142, 5.053, 6.292], [5.504, 2.801, 12.831], [5.689, 0.572, 6.026], [8.088, 7.968, 6.889], [10.138, 7.206, 8.324], [8.892, 3.838, 10.771], [3.559, 3.94, 14.215], [6.17, 5.222, 10.297], [8.391, 1.663, 7.399], [3.504, 3.665, 10.148], [6.766, 9.087, 8.875], [2.854, 0.858, 6.072], [1.548, 0.157, 5.399], [4.211, 0.313, 5.356], [1.244, 0.845, 9.949], [10.138, 7.741, 9.855], [1.074, 4.945, 12.299], [4.705, 4.659, 10.626], [7.668, 1.507, 13.548], [2.174, 4.597, 9.905], [4.683, 4.481, 6.909], [0.717, 10.373, 11.175], [6.623, 2.672, 13.977], [9.909, 5.387, 14.377], [9.044, 2.532, 9.795], [3.076, 2.492, 6.146], [3.871, 2.782, 13.059], [0.874, 6.922, 10.534], [6.43, 4.784, 8.791], [8.582, 7.5, 10.26], [9.149, 4.119, 7.804], [10.414, 4.298, 13.239], [2.651, 0.53, 7.682], [7.694, 1.22, 16.681], [9.586, 7.378, 6.79], [9.504, 0.503, 5.365], [8.792, 3.213, 5.365], [6.974, 1.133, 5.175], [3.241, 8.064, 13.983], [6.045, 9.573, 6.52], [1.878, 8.792, 13.472], [5.433, 1.809, 7.062], [8.686, 4.574, 6.31], [8.713, 9.383, 13.409], [7.28, 8.614, 13.038], [0.972, 5.322, 10.715], [1.196, 0.878, 8.316], [7.425, 4.499, 11.03], [10.424, 8.464, 5.893], [3.319, 1.453, 13.76], [4.829, 3.082, 20.265], [1.314, 2.608, 20.14], [4.899, 6.61, 18.036], [10.137, 1.202, 22.01], [2.921, 3.979, 19.811], [9.538, 4.545, 17.514], [6.248, 5.216, 18.513], [3.906, 3.175, 16.414], [1.675, 1.301, 18.368], [6.691, 9.118, 19.709], [3.422, 9.175, 19.747], [6.637, 4.981, 23.398], [1.034, 4.959, 19.294], [4.888, 8.933, 23.763], [3.359, 5.789, 19.053], [4.888, 7.565, 22.292], [2.16, 0.13, 19.812], [3.133, 3.731, 21.812], [6.637, 6.449, 22.004], [10.14, 3.731, 21.815], [10.136, 4.98, 23.401], [3.135, 1.202, 22.007], [9.337, 0.236, 17.093], [4.884, 3.684, 23.763], [1.39, 8.93, 23.764], [1.395, 6.098, 16.377], [10.136, 6.45, 22.008], [1.442, 7.901, 20.106], [1.389, 3.683, 23.775], [1.386, 0.873, 23.825], [8.387, 0.876, 23.824], [9.936, 0.812, 15.109], [8.383, 6.128, 23.822], [6.644, 3.729, 21.815], [4.888, 0.874, 23.817], [4.977, 7.699, 20.105], [4.888, 2.315, 22.291], [6.644, 8.978, 21.809], [0.345, 4.441, 16.052], [1.386, 7.565, 22.29], [1.386, 6.126, 23.822], [8.388, 7.567, 22.29], [9.93, 3.558, 19.446], [10.139, 7.369, 18.28], [8.392, 4.83, 19.823], [6.626, 7.865, 18.12], [3.074, 8.218, 17.937], [10.137, 10.227, 23.395], [10.08, 8.883, 19.611], [8.381, 7.78, 20.184], [5.69, 2.234, 15.312], [3.139, 6.451, 22.008], [6.639, 10.23, 23.394], [10.139, 8.979, 21.808], [5.086, 10.244, 19.505], [6.654, 3.55, 19.621], [8.284, 2.372, 20.088], [1.386, 2.318, 22.299], [8.389, 2.319, 22.297], [3.136, 10.226, 23.394], [8.392, 3.685, 23.774], [2.726, 0.788, 16.672], [5.531, 5.951, 13.729], [3.136, 4.979, 23.399], [6.641, 1.201, 22.004], [8.408, 10.021, 18.899], [4.889, 6.127, 23.825], [8.39, 8.933, 23.765], [1.547, 6.678, 18.378], [3.136, 8.978, 21.807], [3.143, 2.803, 18.286], [0.443, 9.99, 18.074], [1.886, 9.699, 12.081], [4.262, 5.046, 16.631], [5.426, 10.4, 16.564], [4.813, 7.522, 16.185], [9.147, 0.591, 13.574], [7.095, 5.776, 14.347], [8.253, 6.247, 18.308], [6.719, 8.658, 16.096], [9.64, 7.588, 14.707], [7.43, 4.037, 14.351], [10.305, 2.027, 17.976], [6.186, 8.976, 14.101], [3.782, 6.12, 14.731], [3.507, 9.351, 15.966], [1.577, 1.418, 14.873], [8.851, 9.007, 16.168], [0.433, 3.198, 14.271], [7.692, 6.518, 15.833], [5.653, 2.483, 17.76], [1.677, 9.766, 14.781]]}, "structure_after_r2SCAN": {"cell_angstrom": [10.5, 10.5, 29.0], "elements": "O Si Si Si O O O Si O O O O O O O Si O O Si Si O O Si O O Si O O Si O Si O Si O Si O O O Si O O O O O Si Si O O O Si O O O O Si O O Si O O O O O Si O Si O Si Si Si O O O O O Hf O Hf O O Hf Hf Hf Hf Hf O O O Hf O O O O Hf O Hf O O O O O O O O O O O O O Hf O Hf Hf O Hf Hf O O O O Hf Hf O O O Hf O O Hf O Hf Hf Hf O O O Hf O O O O Hf O O O O O O O Ge Ge Lu Lu Lu O O O Lu Lu Lu O O O O O", "tags": "111010100110101011000100100011101000011111101111011010101000010100111010111121111111212121222221221212221222122122211111211122211122221122122121111111111111111111111", "positions_angstrom": [[9.355, 3.445, 12.236], [7.117, 8.116, 10.192], [6.13, 1.056, 16.552], [6.634, 8.382, 7.433], [2.001, 2.998, 16.083], [3.826, 2.789, 8.748], [7.024, 8.988, 11.535], [9.465, 2.589, 8.2], [0.504, 2.255, 7.737], [10.361, 9.222, 10.352], [10.496, 0.661, 12.308], [0.215, 10.23, 7.694], [6.123, 6.84, 10.387], [9.564, 5.928, 6.013], [8.148, 6.91, 13.159], [0.152, 10.073, 6.059], [10.005, 4.824, 10.171], [3.3, 2.752, 11.47], [8.408, 1.641, 5.764], [4.251, 2.934, 7.208], [5.741, 6.997, 7.435], [0.789, 7.491, 13.203], [5.97, 5.375, 7.356], [7.142, 5.053, 6.292], [5.614, 2.63, 12.707], [5.689, 0.572, 6.026], [8.088, 7.968, 6.889], [10.138, 7.206, 8.324], [8.882, 3.812, 10.74], [3.726, 3.821, 14.088], [6.172, 5.224, 10.304], [8.391, 1.663, 7.399], [3.522, 3.649, 10.135], [6.766, 9.087, 8.875], [2.854, 0.858, 6.072], [1.548, 0.157, 5.399], [4.211, 0.313, 5.356], [1.264, 0.8, 9.941], [10.142, 7.697, 9.857], [1.124, 4.81, 12.213], [4.702, 4.661, 10.624], [7.766, 1.331, 13.412], [2.19, 4.558, 9.852], [4.683, 4.481, 6.909], [0.795, 10.282, 11.145], [6.731, 2.498, 13.855], [9.987, 5.189, 14.302], [9.029, 2.501, 9.776], [3.076, 2.492, 6.146], [3.986, 2.641, 12.962], [0.896, 6.87, 10.487], [6.43, 4.784, 8.791], [8.583, 7.425, 10.214], [9.149, 4.119, 7.804], [10.489, 4.13, 13.143], [2.651, 0.53, 7.682], [7.585, 0.437, 16.492], [9.586, 7.378, 6.79], [9.504, 0.503, 5.365], [8.792, 3.213, 5.365], [6.974, 1.133, 5.175], [3.342, 7.895, 13.823], [6.045, 9.573, 6.52], [1.954, 8.565, 13.292], [5.433, 1.809, 7.062], [8.686, 4.574, 6.31], [8.914, 9.229, 13.368], [7.488, 8.456, 12.986], [0.982, 5.27, 10.66], [1.196, 0.878, 8.316], [7.433, 4.491, 11.021], [10.424, 8.464, 5.893], [3.435, 1.333, 13.704], [4.943, 2.765, 20.132], [1.441, 2.32, 20.012], [5.012, 6.354, 17.888], [10.247, 0.896, 21.886], [3.059, 3.664, 19.669], [9.636, 4.257, 17.367], [6.336, 4.94, 18.39], [4.005, 3.003, 16.224], [1.778, 1.033, 18.26], [6.81, 8.804, 19.606], [3.548, 8.869, 19.628], [6.747, 4.675, 23.274], [1.158, 4.652, 19.16], [4.998, 8.627, 23.638], [3.48, 5.475, 18.904], [4.998, 7.259, 22.168], [2.403, -0.109, 19.657], [3.242, 3.424, 21.688], [6.746, 6.143, 21.88], [10.25, 3.424, 21.691], [10.246, 4.673, 23.277], [3.245, 0.895, 21.883], [9.447, -0.017, 17.067], [4.994, 3.378, 23.639], [1.499, 8.624, 23.64], [1.438, 5.912, 16.262], [10.246, 6.143, 21.884], [1.558, 7.611, 19.995], [1.499, 3.377, 23.651], [1.496, 0.566, 23.701], [8.496, 0.57, 23.7], [9.967, 0.719, 15.116], [8.493, 5.822, 23.698], [6.754, 3.422, 21.691], [4.998, 0.568, 23.693], [5.089, 7.392, 19.984], [4.997, 2.009, 22.167], [6.754, 8.672, 21.685], [0.456, 4.225, 15.924], [1.496, 7.258, 22.165], [1.496, 5.82, 23.698], [8.497, 7.26, 22.166], [10.036, 3.293, 19.327], [10.245, 7.058, 18.193], [8.501, 4.548, 19.672], [6.743, 7.595, 17.989], [3.163, 7.91, 17.827], [10.247, 9.92, 23.271], [10.163, 8.553, 19.517], [8.47, 7.457, 20.071], [5.829, 2.019, 15.194], [3.248, 6.144, 21.884], [6.749, 9.924, 23.27], [10.249, 8.673, 21.684], [5.225, 9.918, 19.341], [6.761, 3.259, 19.477], [8.393, 2.086, 19.956], [1.496, 2.011, 22.174], [8.499, 2.013, 22.172], [3.246, 9.92, 23.27], [8.502, 3.378, 23.649], [2.621, 0.48, 16.523], [5.752, 5.792, 13.514], [3.246, 4.673, 23.275], [6.75, 0.895, 21.88], [8.514, 9.739, 18.852], [4.998, 5.82, 23.701], [8.5, 8.627, 23.641], [1.657, 6.383, 18.279], [3.246, 8.672, 21.683], [3.283, 2.536, 18.096], [0.527, 9.724, 18.074], [1.994, 9.518, 11.933], [4.395, 4.85, 16.463], [5.238, 10.212, 16.39], [4.944, 7.34, 16.057], [9.25, 0.449, 13.556], [7.292, 5.622, 14.213], [8.346, 5.958, 18.121], [6.862, 8.619, 16.073], [9.848, 7.398, 14.657], [7.518, 3.855, 14.284], [10.388, 1.762, 17.865], [6.401, 8.757, 14.068], [4.028, 5.984, 14.55], [3.48, 9.066, 15.87], [1.628, 1.184, 14.72], [9.076, 8.745, 16.142], [0.541, 3.005, 14.122], [7.83, 6.346, 15.724], [5.886, 2.217, 17.636], [1.644, 9.509, 14.598]]}, "run_times": ["melt and quench of 2 cells with the learned potential PET-MAD, 64 runs (165 atoms): 2,014 to 6,081 s each on 4 vCPUs (AMD EPYC, Intel Xeon).", "r²SCAN relaxation, 128 runs (165 atoms): 111 to 1,196 s each on 16 vCPUs (AMD EPYC, Intel Xeon).", "HSE06 single point, 4 runs (165 atoms): 721 to 975 s each on 16 vCPUs (AMD EPYC, Intel Xeon)."]}